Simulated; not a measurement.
{"formula": "NaLiHSiB3O8", "space_group": "P2_1/c", "property": "relaxed structure and ground state", "method": {"name": "PBE", "program": "dft", "in_general": "The crystal is relaxed with density functional theory in a plane-wave PAW code, using PBE, a GGA functional, with spin. DFT starts from a learned potential's guess (PET-MAD or PET-OMat) where that lies near the starting structure, and from the starting structure too where the guess goes far. A few collinear magnetic orders are tried wherever a moment survives, and the relaxation keeps the starting symmetry unless such an order lowers it. All this is at 0 K, for perfectly ordered crystals, without zero-point energy, spin–orbit coupling, a Hubbard U or long-range dispersion forces."}, "values": {"volume_Å3_per_atom": 10.28, "density_g_per_cm3": 2.36, "formation_energy_eV_per_atom": -2.339, "band_gap_eV": 5.24, "least_direct_gap_eV": 5.24, "magnetic_order": "none"}, "structure": {"cell": {"a": 6.843, "b": 13.998, "c": 7.806, "beta": 124.45}, "sites": [["Na", "4e", 0.0224, 0.008, 0.2434], ["Li", "4e", 0.4611, 0.2012, 0.1205], ["H", "4e", 0.3082, 0.6135, 0.0636], ["Si", "4e", 0.0418, 0.7472, 0.7117], ["B", "4e", 0.2349, 0.1529, 0.6809], ["B", "4e", 0.3172, 0.6512, 0.5866], ["B", "4e", 0.4639, 0.0064, 0.7183], ["O", "4e", 0.0332, 0.1544, 0.7058], ["O", "4e", 0.1254, 0.6592, 0.3641], ["O", "4e", 0.1869, 0.2219, 0.5169], ["O", "4e", 0.2496, 0.0529, 0.6181], ["O", "4e", 0.2712, 0.7144, 0.7125], ["O", "4e", 0.3189, 0.5475, 0.6448], ["O", "4e", 0.4553, 0.1761, 0.8761], ["O", "4e", 0.4652, 0.5909, 0.177]], "relaxed_in": "PBE", "starting_structure": "a measured one from the Crystallography Open Database", "before_relaxation": {"space_group": "P2_1/c", "cell": {"a": 6.762, "b": 13.802, "c": 7.688, "beta": 124.09}, "sites": [["Na", "4e", 0.0267, 0.0094, 0.2456], ["Li", "4e", 0.462, 0.1995, 0.1383], ["H", "4e", 0.301, 0.6007, 0.064], ["Si", "4e", 0.0378, 0.7461, 0.7048], ["B", "4e", 0.2096, 0.1602, 0.6623], ["B", "4e", 0.308, 0.6507, 0.584], ["B", "4e", 0.471, 0.0022, 0.714], ["O", "4e", 0.0267, 0.1517, 0.7127], ["O", "4e", 0.115, 0.6584, 0.3491], ["O", "4e", 0.1843, 0.2241, 0.5105], ["O", "4e", 0.2543, 0.0506, 0.6239], ["O", "4e", 0.2673, 0.7182, 0.7102], ["O", "4e", 0.3154, 0.544, 0.648], ["O", "4e", 0.4511, 0.1725, 0.8802], ["O", "4e", 0.4701, 0.5949, 0.1638]]}}, "measured": ["Measured at 298 K: a = 6.762 Å, b = 13.802 Å, c = 7.688 Å and β = 124.09° (Whitfield et al., Acta Crystallographica B, 2007; COD 2102838). The relaxed volume is 3.8% larger. In the measured cell, the relaxed fractional coordinates put every atom within 0.19 Å of its measured place. One B atom's 4 nearest O in the measured crystal lie at a mean of 1.52 Å, and in the relaxed one the same atoms lie at a mean of 1.48 Å. Either the calculation or the measurement may be at fault, since published coordinates are often much less sure than the cell."], "notes_on_the_results": {"notes": ["Relaxed NaLiHSiB₃O₈: space group P2_1/c, 60 atoms in the primitive cell, 10.28 Å³ per atom, 2.36 g/cm³", "Neighbours: Na has 6 O at 2.29 to 2.76 Å [2 more O at 3.31 to 3.40 Å]. Li has 4 O at 1.90 to 2.06 Å [LiO₄ tetrahedron, angles 102 to 120°; 1 more O at 2.65 Å]. H has 1 O at 0.98 Å, and faces 1 O at 2.16 Å (O–H···O 174°). Si has 4 O (2 at 1.63, 1 at 1.64 and 1 at 1.65 Å) [SiO₄ tetrahedron, angles 106 to 114°]. B1 and B2 have 4 O at 1.45 to 1.52 Å. B3 has 3 O (2 at 1.37 and 1 at 1.40 Å). O1 and O2 have 1 B at 1.47 to 1.50 Å, 1 Si at 1.64 to 1.65 Å (B–O–Si 125 to 129°) and 1 Na at 2.29 to 2.37 Å. O3 and O5 have 1 B at 1.48 to 1.49 Å, 1 Si at 1.63 Å (B–O–Si 136 to 137°) and 1 Li at 1.90 to 1.94 Å. O4 and O6 have 2 B at 1.37 to 1.52 Å (117 to 120° apart) and 2 Na at 2.49 to 2.76 Å. O7 has 2 B at 1.45 Å (121° apart) and 1 Li at 1.92 Å. O8 has 1 H at 0.98 Å, 1 B at 1.40 Å and 1 Li at 2.06 Å. The shortest Li–Si distance is 2.96 Å, Na–B 3.05 Å, Na–Si 3.50 Å, Na–Na 3.64 Å and Si–Si 3.90 Å.", "DFT ends in this structure both from the starting structure and from a learned potential's guess.", "Formation energy: −2.339 eV per atom, from bcc Na (space group Im-3m), bcc Li (space group Im-3m), H₂ molecules, Si (space group Fd-3m), α-rhombohedral B (space group R-3m) and O₂ molecules.", "Magnetism: no moments survive from a start with parallel spins.", "Band gap (PBE): 5.24 eV, direct, at Γ."]}, "run_times": {"this_calculation": ["The learned potential PET-MAD, first guess at the structure, which DFT may not use (60 atoms): 22 s on 4 vCPUs (AMD EPYC).", "PBE single point, 3 runs (60 atoms): from 10 s (18 k-points, spin-polarised) to 17 s (72 k-points) on 16 vCPUs (AMD EPYC), summing to 40 s.", "PBE relaxation, 2 runs (60 atoms): 18 s (12 k-points, 7 steps) and 23 s (18 k-points, 8 steps) on 16 vCPUs (Intel Xeon).", "PBE single point with band energies, 2 runs (60 atoms, 18 k-points): 18 s (bands at 72 k-points) and 29 s (bands at 7 k-points) on 16 vCPUs (AMD EPYC).", "Together these used 36 vCPU-minutes."]}}